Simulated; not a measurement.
{"what": "Modifying a surface, as before an etch: OH replaced by Br, on hydroxylated monoclinic ZrO₂(-111), with 4.5 bridging OH per nm²", "coverage": "4 exchanges in the cell, which is 3.0 per nm², or 4/3 for each (1×1) cell of the unreconstructed face", "series": "The coverage changes, through 1, 2, 4 and 6 in the cell.", "method": "Plane-wave PAW DFT in our DFT code, with a smooth cutoff centred on 570 eV, a Γ-centred 2×2 mesh, a dipole correction, and Gaussian smearing of 0.02 eV, extrapolated to zero. Slabs and gases were relaxed in r²SCAN+rVV10. RPBE, rev-vdW-DF2 and HSE06 are single points on the r²SCAN+rVV10 structures and lattice, and of those only rev-vdW-DF2 has dispersion. The cell keeps the untreated lattice, so a modified layer can be strained. Energies have no zero-point, thermal or spin–orbit terms, and none is a barrier. Each slab's energy had a search for lower electronic states, spin-polarised ones included (a lighter one in HSE06). Each gas is the lowest of a few shapes, in each functional's own lowest spin, which needn't be the measured ground state.", "starting_surface": "Zr₃₆H₁₂O₇₈, over 133.1 Å². The slab was cut from the bulk crystal, with 3 trilayers, of which the lowest is held. Water was split on it, at places that were sought with the learned potential PET-MAD and ranked in r²SCAN+rVV10. Its back has the same ending, which is held too. Every OH bridges two Zr, whereas half of those on the like face of HfO₂ are terminal, so the two differ in their sites as well as their cation.", "search": "Basin hopping with short anneals, on the learned potentials PET-MAD-XS and PET-MAD-S (1.6), which have no spin, tried 5,590 structures, with the added atoms on the surface, in its bonds and beneath it. The lowest structures on like materials and with other added elements were also tried here, first on a learned potential. The surface's own atoms could move, but none was added or lost beyond the exchange, which fixes only the net composition. A structure didn't count if a molecule had come off (but for a hydride that hydrogen bonds hold), if two like added atoms had bonded, if one lay among the held atoms, or if it stood over 6 Å above the starting top. DFT calculated 16 of them and relaxed 6, with PET-MAD-S choosing the optimiser's steps. The lowest in this cell needn't be the real surface's form, nor one that it can reach.", "known_errors": "This surface's values haven't been checked against measurements. On elemental metals, r²SCAN+rVV10 overbound 14 measured adatoms by a mean 12% of their bonds (0.41 eV), and RPBE erred by 5%. Against nine measured enthalpies of reactions among main-group gases, the bare electronic energies were off by a mean 2% (0.16 eV) in r²SCAN+rVV10, 8% in RPBE, 5% in rev-vdW-DF2 and 2% in HSE06. Against four of tungsten's fluorides, which also lack spin–orbit coupling, r²SCAN+rVV10 overbound by a mean 7% (0.9 eV). Removal energies haven't been checked against measurements, and aren't etch rates. They can jump by several eV between coverages, with how well the hole heals. Of about 1,600 whose remaining atoms another calculation also reached, a fifth were over 10% lower with the rest in its lowest known form. RPBE's removal energies can be far below the others'. In one test each on Si, TiN and HfO₂, relaxing the slabs in RPBE at its own volume raised them by 1, 5 and 19% (up to 0.65 eV), which closed under a fifth of that difference. A second search, twice as hard and from another seed, ended over 0.05 eV a cell above or below the first in 3 of 78 plain overlayers, and in 33 of 76 rebuilt layers. Those 33 differed by a median 3% of the mean reaction energy (0.04 eV), and four by over 10%. On the same structures and one k-point, VASP differed from our DFT code by a mean 0.7% in both 173 reaction energies (0.01 eV) and 100 removal energies (0.03 eV).", "lowest_structure_in_r²SCAN+rVV10": "The added atoms lie on the surface, and break none of its back bonds.", "reaction_energies_eV (negative is downhill)": [{"reaction": "OH(surface) + HBr(g) → Br(surface) + H₂O(g)", "mean_from_the_starting_surface": {"r²SCAN+rVV10": -0.55, "RPBE": -0.4, "rev-vdW-DF2": -0.48, "HSE06": -0.54}, "methods_on_its_sign": "they agree", "mean_from_2_to_4_in_the_cell": {"r²SCAN+rVV10": -0.38, "RPBE": -0.22, "rev-vdW-DF2": -0.32, "HSE06": -0.36}}, {"reaction": "OH(surface) + 1/2 Br₂(g) → Br(surface) + 1/2 O₂(g) + 1/2 H₂(g)", "mean_from_the_starting_surface": {"r²SCAN+rVV10": 1.41, "RPBE": 1.48, "rev-vdW-DF2": 1.5, "HSE06": 1.53}, "methods_on_its_sign": "they agree"}], "the_modified_layer": {"about": "All in r²SCAN+rVV10, as means over each group. For the surface's own atoms, two numbers are the values before and after the modification. Bonds are judged by distance. A back bond joins two of the starting surface's atoms, other than H and terminal groups, and counts as broken once it's 25% longer or another atom has gone into it. ICOHP (more negative for a stronger covalent bond, and not a bond energy) and the bond order ICOBI come from our DFT code's own, still provisional projection, and compare only between bonds of the same elements. Bader's charges are left out where their basins are in doubt. Löwdin's depend on the projection, and show only trends.", "added_atoms": [{"atoms": "3 Br, bonded to 2 Zr", "height_over_those_Å": 2.18, "Bader_charge_e": -0.67, "Löwdin_charge_e": -0.35, "Br–Zr": {"length_Å": 2.887, "range_Å": [2.7, 3.2], "ICOHP_eV": -2.32, "ICOBI": 0.42}}, {"atoms": "1 Br, bonded to 1 Zr", "height_over_those_Å": 2.43, "Bader_charge_e": -0.69, "Löwdin_charge_e": -0.4, "Br–Zr": {"length_Å": 2.768, "ICOHP_eV": -2.84, "ICOBI": 0.51}}], "lowest_and_highest_added_atom_over_the_starting_top_Å": [0.05, 0.33], "mean_distance_to_the_nearest_like_added_atom_Å": {"Br": 4.12}, "the_surface's_atoms": [{"atoms": "5 Zr, bonded to 1 Br of the added atoms", "rise_Å": -0.03, "Bader_charge_e": [2.68, 2.64], "change_of_Löwdin_charge_e": -0.08, "back_bonds_an_atom": {"before": 7.0, "kept": 6.0, "lost_in_the_exchange": 1.0}, "kept_back_bonds": {"to": "O", "length_Å": [2.174, 2.156], "ICOHP_eV": [-3.92, -4.05], "ICOBI": [0.521, 0.535]}}, {"atoms": "1 Zr, bonded to 2 Br of the added atoms", "rise_Å": -0.06, "Bader_charge_e": [2.7, 2.62], "change_of_Löwdin_charge_e": -0.14, "back_bonds_an_atom": {"before": 7.0, "kept": 5.0, "lost_in_the_exchange": 2.0}, "kept_back_bonds": {"to": "O", "length_Å": [2.167, 2.132], "ICOHP_eV": [-4.07, -4.34], "ICOBI": [0.555, 0.591]}}], "broken_back_bonds_in_the_cell": 0}, "levels_eV": {"about": "The edges are the highest filled and lowest empty levels on the mesh, from the vacuum over the top face. The whole slab's are often states of its untreated back. They are a thin slab's, which may be surface states, and aren't the bulk's ionisation energy or electron affinity.", "edges": {"r²SCAN+rVV10": {"before": {"whole_slab": [-6.5, -2.13]}, "after": {"whole_slab": [-6.88, -3.38]}}, "HSE06": {"before": {"whole_slab": [-7.2, -1.72]}, "after": {"whole_slab": [-7.41, -2.99]}}}, "rise_of_the_vacuum_level_over_the_held_atoms'_potential": {"r²SCAN+rVV10": 1.25, "RPBE": 1.23, "rev-vdW-DF2": 1.16, "HSE06": 1.26}}, "other_structures": {"others_that_r²SCAN+rVV10_relaxed_to_within_0.01_to_0.2_eV_a_cell": 0, "some_with_other_sites_or_bonds (which needn't be the next lowest)": [{"r²SCAN+rVV10_energy_above_this_one_eV_a_cell": 0.43, "added_atoms": "2 Br bonded to 1 Zr; 2 Br bonded to 2 Zr. Broken bonds of the surface's own: 0."}, {"r²SCAN+rVV10_energy_above_this_one_eV_a_cell": 0.8, "added_atoms": "3 Br bonded to 2 Zr; 1 Br bonded to 1 Zr. Broken bonds of the surface's own: 1."}]}, "structure": {"about": "Relaxed in r²SCAN+rVV10, in Cartesian Å, and without its 80 deepest atoms.", "cell": [[11.97, 0.0, 0.0], [-4.981, 11.115, 0.0], [0.0, 0.0, 30.0]], "added": ["Br -2.83 10.54 12.76", "Br 2.52 7.02 12.72", "Br 8.16 3.34 12.70", "Br 0.48 2.66 12.48"], "others": ["H 1.07 9.46 12.50", "H 6.70 5.73 12.48", "O 6.71 6.32 11.71", "O 1.08 10.02 11.71", "O 4.05 9.20 11.06", "O -2.30 5.51 11.06", "O 3.37 1.78 11.05", "O 4.13 5.30 10.87", "O 9.76 1.61 10.84", "O 5.82 1.53 10.76", "O 6.50 8.93 10.76", "O -1.47 8.99 10.75", "Zr -0.59 11.01 10.74", "Zr -1.32 3.64 10.73", "Zr 5.06 7.31 10.72", "O 0.15 5.22 10.69", "Zr 5.26 10.75 10.38", "Zr 4.58 3.33 10.36", "Zr -1.06 7.03 10.33", "Zr -3.56 9.47 10.30", "Zr 2.08 5.78 10.28", "Zr 7.72 2.07 10.28", "O 0.26 0.21 10.21", "O 0.91 7.60 10.07", "Zr 2.21 9.19 10.07", "Zr 7.84 5.49 10.06", "O 6.54 3.91 10.06", "Zr 1.58 1.75 10.03", "O 8.10 0.07 9.67", "O 2.46 3.77 9.67", "O -3.21 7.47 9.66", "O 3.34 7.36 9.45", "O 8.97 3.67 9.44", "O -2.32 11.07 9.44", "O -0.18 2.84 9.24", "O 0.50 10.32 9.17", "O 6.13 6.62 9.17", "O 5.22 10.32 8.44"]}, "run_times": ["r²SCAN+rVV10 relaxation of the starting surface in our DFT code, with other functionals' single points (126 atoms): 609 s on 16 vCPUs (AMD EPYC).", "r²SCAN+rVV10 relaxations of a gas in our DFT code, with other functionals' single points, 5 runs (2 to 3 atoms): 29 to 800 s each on 8 vCPUs (AMD EPYC).", "r²SCAN+rVV10 relaxations with the treatment undone, in our DFT code (126 atoms): 644 s on 16 vCPUs (Intel Xeon).", "HSE06 single points in our DFT code, from r²SCAN+rVV10's states, 2 runs (122 to 126 atoms): 50 to 54 s each on one H200.", "basin hopping on the learned potentials PET-MAD-XS and PET-MAD-S (1.6), 2 runs (122 atoms): 894 to 1,050 s each on 16 vCPUs (AMD EPYC, Intel Xeon).", "r²SCAN+rVV10 relaxations of a coverage's candidates in our DFT code, with other functionals' single points (122 atoms): 2,243 s on 16 vCPUs (AMD EPYC).", "relaxations with a learned potential, and not DFT, 2 runs (122 atoms): 1 s each on one shared H100.", "a look for atoms to remove, on the learned potential PET-MAD-S (1.6): 2 s on 16 vCPUs (Intel Xeon)."]}